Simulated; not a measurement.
{"formula": "La2ScAl", "space_group": "P2_1/m", "property": "relaxed structure and formation energy", "method": {"name": "r²SCAN", "program": "dft", "known_error": "On alloys and other crystals with few anions or none in our tests, it missed measured formation enthalpies by 0.05 eV per atom and volumes by 1.5% on average. Its competing phases and elements may have used any of our builds. Put on one zero, their energies agreed within 0.13 meV per atom in nine of ten, but about one magnetic run in fifty ended in another state."}, "notes": ["The hull is built from a list of measured and predicted phases of these elements, in the same method. Most of those were relaxed by a learned potential and then loosely by DFT, which in a few left the potential's cell as it was.", "In our tests the cohesive energies of 22 transition metals missed by 0.4 eV per atom on average, and a compound carries its elements' errors in proportion.", "The states at the Fermi level are averaged over about 0.1 eV.", "A label such as La1 counts that element's sites, in the structure's order.", "The formation energy is relative to double hcp La, hcp Sc (ferromagnetic in r²SCAN, unlike the real metal; the moments lower that metal by about 40 meV per Sc atom) and fcc Al.", "Our list of phases has no other structure of this formula, so none was compared."], "values": {"formation_energy_eV_per_atom": -0.227, "energy_above_hull_meV_per_atom": 44, "cohesive_energy_eV_per_atom": 4.1, "band_gap_eV": 0.0, "states_at_fermi_level_per_eV_per_atom": 1.11, "unenhanced_sommerfeld_coefficient_mJ_per_K2_per_mol_of_atoms": 2.6, "density_g_per_cm3": 5.1, "volume_Å3_per_atom": 28.48, "magnetic_order": "none", "dimensions_of_bonding": 3, "is_polar": false, "nearest_neighbours_Å": {"Sc–Al": 3.06, "La–Al": 3.17}, "neighbours": {"La1": "4 Al (1 at 3.22, 2 at 3.50 and 1 at 3.61 Å), 5 La (2 at 3.33, 1 at 3.57 and 2 at 3.84 Å) and 4 Sc (1 at 3.42 and 3 at 3.66 Å)", "La2": "4 Al (2 at 3.17, 1 at 3.49 and 1 at 3.53 Å), 4 Sc (1 at 3.27, 2 at 3.35 and 1 at 3.55 Å) and 3 La (2 at 3.33 and 1 at 3.57 Å)", "Sc": "3 Al (1 at 3.06 and 2 at 3.15 Å) and 8 La at 3.27 to 3.66 Å", "Al": "3 Sc (1 at 3.06 and 2 at 3.15 Å) and 8 La at 3.17 to 3.61 Å"}, "lowest_mixture_of_other_formulas": [{"formula": "La3Al", "space_group": "P6_3/mmc", "share_of_atoms": 0.667, "formation_energy_eV_per_atom": -0.259, "structure_is_from": "the Materials Project"}, {"formula": "Sc3Al", "space_group": "P6_3/mmc", "share_of_atoms": 0.333, "formation_energy_eV_per_atom": -0.295, "structure_is_from": "the Materials Project"}], "energy_above_that_mixture_meV_per_atom": 44}, "structure": {"cell": {"a": 6.641, "b": 5.207, "c": 7.01, "beta": 109.92}, "sites": [["La", "2e", 0.1436, 0.25, 0.3907], ["La", "2e", 0.6572, 0.25, 0.7811], ["Sc", "2e", 0.2203, 0.25, 0.8984], ["Al", "2e", 0.6296, 0.25, 0.2694]], "relaxed_in": "r²SCAN", "before_relaxation": {"source": "a calculated one from the Alexandria database", "space_group": "P2_1/m", "cell": {"a": 6.668, "b": 5.237, "c": 6.918, "beta": 110.31}, "sites": [["La", "2e", 0.1381, 0.25, 0.3847], ["La", "2e", 0.6521, 0.25, 0.7839], ["Sc", "2e", 0.2158, 0.25, 0.8963], ["Al", "2e", 0.6299, 0.25, 0.2722]]}}, "notes_on_the_results": {"notes": ["DFT reaches this structure both by itself and after a learned potential has taken the relaxation's first steps. No distortion of lower symmetry was looked for, except any that an order of spins or orbitals brings, so the crystal may be unstable against one.", "No lower state came from starting with parallel or opposed spins."]}, "run_times": {"relaxation_and_ground_state": ["The learned potential PET-MAD, first guess at the structure, which DFT may not use (8 atoms): 11 s on 4 vCPUs (AMD EPYC).", "r²SCAN single point, 15 runs (8 atoms): from 11 s (160 k-points, light settings) to 45 s (150 k-points, spin-polarised, light settings) on 4 vCPUs (AMD EPYC), summing to 6.3 min.", "r²SCAN single point, 5 runs: from 12 s (8 atoms, 392 k-points) to 19 s (16 atoms, 80 k-points, spin-polarised, light settings) on 16 vCPUs (AMD EPYC), summing to 75 s.", "r²SCAN relaxation (8 atoms, 180 k-points, 6 steps): 15 s on 16 vCPUs (AMD EPYC).", "r²SCAN relaxation (8 atoms, 64 k-points, 4 steps): 16 s on 4 vCPUs (AMD EPYC).", "r²SCAN single point with band energies (8 atoms, 200 k-points, bands at 300 k-points): 16 s on 16 vCPUs (AMD EPYC).", "Together these used 55 vCPU-minutes."]}}